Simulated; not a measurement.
{"formula": "C9H7NaO7", "space_group": "P-1", "property": "Seebeck coefficient against doping and temperature", "of": {"carriers": "holes"}, "method": {"name": "Boltzmann equation at a constant relaxation time, on r²SCAN's bands with spin–orbit coupling and without rVV10", "program": "The DFT code and BoltzTraP2 26.3.1", "known_error": "In our only tests with gaps over 1 eV in r²SCAN, on three oxides and TiCoSb, whose gaps reach 2.2 eV, it fell short of all 14 measured coefficients, typically by a third. Our checks add no k-points between the lines that a note describes, so a value can occasionally be off by several times what they show, above all where many bands cross near an edge, as in a supercell."}, "notes": ["Each mass is that of one parabolic band with as many holes and the same conductivity or Seebeck coefficient.", "While one sign of carrier conducts, the coefficient depends on how the relaxation time changes with energy, and not on its length. The second set of values has scattering in proportion to the density of states, which in doped crystals missed measurements by more, nearly always falling short, and sometimes had the wrong sign.", "The highest power factor is sought among the dopings of 10¹⁷ to 10²¹ per cm³ that give the coefficient the carriers' own sign, and leave the Fermi level within 0.5 eV of the gap.", "Doping only moves the Fermi level in the static crystal's bands, which is crude at 10²¹ per cm³. Phonon drag and polarons are left out, and whether the crystal can be so doped or so heated isn't calculated.", "The remaining notes are on the crystal's structure and ground state.", "The gap in r²SCAN+rVV10 is typically 20 to 30% too narrow, by our tests."], "caution": "Some of these results are doubtful; see the notes after them.", "values": {"net_doping_per_cm3": [1e+18, 1e+19, 1e+20, 1e+21], "seebeck_coefficient_microvolt_per_K": {"300 K": [674, 476, 278, 86], "600 K": [720, 522, 323, 119], "900 K": [742, 544, 345, 141]}, "seebeck_coefficient_with_scattering_by_density_of_states_microvolt_per_K": {"300 K": [642, 444, 248, 61], "600 K": [698, 500, 301, 100], "900 K": [726, 527, 328, 124]}, "seebeck_coefficient_by_axis_microvolt_per_K": {"best conducting": {"300 K": [678, 480, 283, 91], "600 K": [723, 525, 326, 121], "900 K": [743, 544, 345, 140]}, "second": {"300 K": [658, 459, 261, 60], "600 K": [700, 502, 303, 97], "900 K": [728, 529, 330, 127]}, "third": {"300 K": [664, 466, 273, 128], "600 K": [785, 587, 390, 207], "900 K": [822, 623, 425, 228]}}, "conductivity_over_relaxation_time_1e18_per_ohm_m_s": {"300 K": [0.0094, 0.094, 0.93, 7.7], "600 K": [0.0065, 0.065, 0.64, 5.2], "900 K": [0.0045, 0.045, 0.44, 3.7]}, "conductivity_over_relaxation_time_by_axis_1e18_per_ohm_m_s": {"best conducting": {"300 K": [0.022, 0.22, 2.2, 19], "600 K": [0.016, 0.16, 1.5, 13], "900 K": [0.011, 0.11, 1.1, 9.0]}, "second": {"300 K": [0.006, 0.059, 0.58, 4.1], "600 K": [0.0035, 0.035, 0.34, 2.5], "900 K": [0.0022, 0.022, 0.22, 1.7]}, "third": {"300 K": [0.00043, 0.0042, 0.041, 0.32], "600 K": [0.00037, 0.0037, 0.037, 0.36], "900 K": [0.00036, 0.0036, 0.036, 0.36]}}, "fermi_level_below_the_valence_band_top_eV": {"300 K": [-0.15, -0.09, -0.02, 0.06], "600 K": [-0.35, -0.23, -0.1, 0.04], "900 K": [-0.56, -0.38, -0.2, -0.01]}, "conductivity_mass_in_electron_masses": {"300 K": [3.0, 3.0, 3.0, 3.7], "600 K": [4.3, 4.3, 4.4, 5.4], "900 K": [6.2, 6.3, 6.4, 7.7]}, "seebeck_mass_in_electron_masses": {"300 K": [4.0, 4.0, 4.0, 3.0], "600 K": [2.9, 2.9, 2.8, 2.2], "900 K": [2.3, 2.3, 2.3, 1.9]}, "highest_power_factor_over_relaxation_time_1e10_W_per_m_K2_s": {"300 K": 9.2, "600 K": 9.8, "900 K": 8.5}, "doping_at_that_power_factor_per_cm3": {"300 K": 3e+20, "600 K": 4e+20, "900 K": 5e+20}, "seebeck_coefficient_at_that_power_factor_microvolt_per_K": {"300 K": 178, "600 K": 195, "900 K": 200}, "gap_of_these_bands_eV": 3.45}, "structure": {"cell": {"a": 6.873, "b": 6.876, "c": 10.524, "alpha": 87.86, "beta": 83.17, "gamma": 68.17}, "sites": [["Na", "2i", 0.2163, 0.3234, 0.4123], ["H", "2i", -0.0317, 0.8238, 0.0876], ["H", "2i", 0.0684, 0.3396, 0.1588], ["H", "2i", 0.1146, 0.7573, 0.6942], ["H", "2i", 0.2013, 0.513, 0.6757], ["H", "2i", 0.2403, 0.9853, 0.5739], ["H", "2i", 0.2375, 0.7695, 0.8999], ["H", "2i", 0.3004, 0.2667, 0.8519], ["C", "2i", 0.0244, 0.8289, 0.3367], ["C", "2i", 0.1273, 0.8071, 0.1012], ["C", "2i", 0.1827, 0.8123, 0.2236], ["C", "2i", 0.2773, 0.776, 0.9958], ["C", "2i", 0.3599, 0.2854, 0.1031], ["C", "2i", 0.3899, 0.7861, 0.2409], ["C", "2i", 0.4441, 0.8089, 0.3722], ["C", "2i", 0.4605, 0.2466, 0.865], ["C", "2i", 0.4835, 0.7499, 0.0122], ["O", "2i", 0.0533, 0.693, 0.4185], ["O", "2i", 0.0769, 0.6348, 0.7111], ["O", "2i", 0.1497, 0.0034, 0.6629], ["O", "2i", 0.1688, 0.3104, 0.0771], ["O", "2i", 0.309, 0.9618, 0.4368], ["O", "2i", 0.3872, 0.3154, 0.5921], ["O", "2i", 0.4057, 0.292, 0.2113]], "relaxed_in": "r²SCAN+rVV10", "starting_structure": "a measured one from the Crystallography Open Database"}, "ground_state": {"method": "r²SCAN+rVV10", "program": "dft", "energy_above_hull_meV_per_atom": 132, "magnetic_order": "none"}, "notes_on_the_results": {"notes": ["The bands have a gap of 3.45 eV, against a gap of 3.45 eV without spin–orbit coupling.", "Within 0.3 eV of their top, the valence bands have maxima at the zone-boundary point k = (0.5, 0, 0.5) (one valley) and at the zone-boundary point k = (0.5, 0, 0) (one valley, 0.17 eV lower). Here k is in the reciprocal axes of the conventional cell. Valleys with a barrier of under 15 meV between them count as one. Where two bands cross, the interpolation can make the crossing look like a valley.", "The sums count the calculated bands' states within 1.2 eV of the band edges, with BoltzTraP2's limit on the Fermi function's argument (fd._FD_XMAX) set to 60. For the second set, our script finds the mean squared velocity at each energy in bins of 0.005 meV, on up to eight randomly shifted k-meshes.", "BoltzTraP2 interpolated the bands from 645 k-points that symmetry leaves distinct, and misses further points near the edges by about 1 meV. The crystal's lattice planes lie up to 10.4 Å apart, so each k-point near a band edge was put on a line of 12 across the zone, at right angles to those planes. As a check, the sums were repeated with lines of half as many, and with a Fourier series that is smoother from one line to the next, each time with other random shifts. That changes the given tables of Seebeck coefficients and conductivities by 3% or less, with a coefficient's size taken as at least 86 μV/K and at most 500.", "The values without an axis are for grains of all orientations side by side. In so low a symmetry the axes are the conductivity's principal ones, which are found anew at each doping and temperature. It can conduct under 5% as well along the third as it does at best, so the coefficient there is of little use.", "The remaining notes are on the crystal's structure and ground state.", "Its volume ends 5% smaller than in the measured structure from which it began."]}, "run_times": {"this_property": ["r²SCAN single point, 2 runs (48 atoms): 10 s (24 k-points) and 19 s (90 k-points) on 16 vCPUs (AMD EPYC).", "r²SCAN single point with band energies, 3 runs (48 atoms, 24 k-points): from 10 s (bands at 15 k-points) to 25 s (bands at 82 k-points) on 16 vCPUs (AMD EPYC), summing to 54 s.", "r²SCAN+SOC single point with band energies, 3 runs (48 atoms, 24 k-points): from 30 s (bands at 46 k-points) to 71 s (bands at 117 k-points) on 16 vCPUs, summing to 2.4 min.", "r²SCAN+SOC single point with band energies, 2 runs (48 atoms, 24 k-points, bands at 206 k-points): 3.9 to 4.0 min each on 16 vCPUs (Intel Xeon).", "BoltzTraP2, band interpolation and Boltzmann transport, 3 runs (48 atoms, 17 bands): from 12 s (324 irreducible k-points) to 20 s (645 irreducible k-points) on 4 vCPUs (AMD EPYC), summing to 51 s.", "BoltzTraP2, band interpolation and search for valleys (48 atoms, 17 bands, 239 irreducible k-points): 2 s on 4 vCPUs (Intel Xeon).", "Together these used 3.2 vCPU-hours."]}}